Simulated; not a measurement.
{"formula": "BaAg2O2", "space_group": "I4_1/amd", "property": "point defect", "of": {"defect": "interstitial Ba"}, "method": {"name": "r²SCAN supercell at one k-point, searched from several starting structures in PBEsol, relaxed in VASP, given its energies by single points in our DFT code, corrected for its size, and set against HSE06's band edges", "program": "VASP 6.6.1 for the supercells' structures, with our DFT code for their energies, our DFT code for the band edges and the permittivity, and pydefect 0.10.1 for the correction", "known_error": "This sort of defect wasn't checked systematically, but donors' levels deeper than 0.1 eV were 0.4 eV from measured ones on average, and anion vacancies' 0.6 eV; formation energies were 0.5 eV off for Schottky and Frenkel pairs, nearly all in halides, and a like calculation of neutral oxygen vacancies was 0.8 eV off. All those tests but the oxygen vacancies' had VASP's energies for the supercells, and not our DFT code's. The cells weren't relaxed again in our DFT code, which would usually change the energies only slightly. A capture's relaxation and emission peak are more sensitive to that."}, "notes": ["Charges from +2 to 0 were calculated, in a supercell of 50 atoms whose images lie 10.7 Å apart. There, at one mean-value k-point, away from Γ, VASP relaxed six defect structures with PBEsol, and then, with r²SCAN, the best at each charge that the defect held. A relaxation stops, often at its first step in the second functional, once it is predicted to gain under 4 meV more in the first or 8 meV in the second, and that gain is counted. One that runs out of steps may have up to 50 meV left. The size correction (after Kumagai and Oba) uses a static permittivity of 10.4 to 19.9 by axis.", "By these energies the crystal can't form from O₂ at 1000 K and 1 bar (−1.10 eV for O), so, of the growths that its competing phases allow, the one that needs the least of that gas is taken, whether or not it is the best. These energies put the crystal 17 meV per atom above its competing phases of other formulas, which is within the functional's error, so it is taken as level with them, which narrows the chemical potentials' range or fixes them. From its element at 0 K, whatever else that would form, it costs 5.09 eV less.", "The remaining notes are on the crystal's structure and ground state.", "r²SCAN puts Cu's and Ag's filled d levels too high, so such a compound's gap is typically 0.8 to 1.5 eV too narrow, and can close."], "caution": "Some of these results are doubtful; see the notes after them.", "structure": {"origin_choice": 2, "cell": {"a": 5.856, "c": 10.813}, "sites": [["Ag", "8c", 0, 0, 0], ["Ba", "4b", 0, 0.25, 0.375], ["O", "8e", 0, 0.25, 0.1363]], "relaxed_in": "r²SCAN", "starting_structure": "a calculated one from the Materials Project"}, "values": {"host_band_gap_eV": 3.06, "stable_charges": [2, 1, 0], "further_charges_may_be_stable": true, "transition_levels": [{"charges": "+2/+1", "above_valence_band_eV": 2.51, "below_conduction_band_eV": 0.55}, {"charges": "+1/0", "above_valence_band_eV": null, "below_conduction_band_eV": null}], "formation_energy_with_fermi_level_at_valence_band_top_eV": {"+2": -0.7, "+1": 1.81, "0": null}, "formation_energy_with_fermi_level_in_mid_gap_eV": 2.36, "growth_for_these_energies": {"chemical_potentials_from_elements_at_0_K_eV": {"Ba": -5.09}, "in_equilibrium_with": ["the phases into which the crystal would decompose, in its place", "elemental Ag", "solid BaAgO₂ from the Materials Project", "solid Ba₂AgO₃ (structure by analogy)"]}, "unpaired_electrons": {"+2": 0, "+1": 1, "0": 0}, "capture_of_a_carrier": {"charge_before": 1, "captures": "hole", "zero_phonon_line_eV": 2.51, "relaxation_energy_eV": 0.22, "mean_phonon_energy_meV": null, "huang_rhys_factor": null, "classical_barrier_to_nonradiative_capture_eV": null, "emission_peak_if_radiative_eV": 2.3, "emission_width_at_300_K_eV": 0.25}}, "ground_state": {"method": "r²SCAN", "program": "our DFT code", "energy_above_hull_meV_per_atom": 17, "magnetic_order": "none"}, "notes_on_the_results": {"notes": ["Aligned by the mean electrostatic potential, HSE06's valence-band top lies 0.65 eV below r²SCAN's, and its conduction-band bottom 0.27 eV above r²SCAN's, whose gap is 2.13 eV with the supercell's settings. Unless it is said below, a deep level stays put while those edges move, so its depth changes by that edge's shift.", "The formation energies and levels are from single points in our DFT code with r²SCAN, at the same k-point, on the structures that VASP relaxed: the perfect cell's and the defect's at charges of +2, +1 and 0. The elements' energies are our DFT code's too, as the chemical potentials are. The structures, the spins, the orbitals that decide which states count and the relaxation that follows a capture are VASP's. So are r²SCAN's own gap and band edges above.", "At a charge of +2, it has 6 O at 2.71 to 2.77 Å and 4 Ag at 3.06 Å, and 4 Ag atoms have moved 1.1 Å away from it. At a charge of +1, with one unpaired electron, it has 6 O at 2.69 to 2.77 Å and 4 Ag at 3.08 Å, and 4 Ag atoms have moved 1.1 Å away from it. At a charge of 0, it has 6 O at 2.69 to 2.77 Å and 4 Ag at 3.09 to 3.12 Å, and 4 Ag atoms have moved 1.1 to 1.2 Å away from it.", "At a charge of +1 the defect can capture a hole from the valence-band top, which frees 2.51 eV. The atoms then move, by 1.2 amu^½ Å in mass-weighted distance, and give 0.22 eV to phonons, so the emission peaks at 2.30 eV. Of that relaxation, 0.17 eV is the correction for the cell's size, mostly for the ions' polarisation beyond it. The motion and its forces are only those within the cell. They relax too little within the cell for the phonons' energy to be told from noise, but by a classical estimate the band is 0.25 eV wide at half its height at 300 K. As it came, that energy is 40 meV, for a Huang–Rhys factor of 5.4, which is only for information. The two states' parabolas cross 6.1 eV up, which is the classical barrier to capture without light. Any error in HSE06's gap passes into these energies. With so little relaxation the barrier can't be told from noise either. In our tests in GaN, this method's emission peaks were 0.15 to 0.9 eV too low.", "No run was made at a negative charge, since the search stops where PBEsol shows no level of the defect's own for more electrons, so such a state isn't ruled out.", "These numbers aren't settled, and are only for information. With the Fermi level at the valence-band top, the formation energy came out at 4.45 eV at a charge of 0. Counted from the valence-band top, the runs put the level (+1/0) at 2.64 eV.", "With the Fermi level less than 0.35 eV above the valence-band top its energy is below zero, so it would form until it had pushed the Fermi level back.", "The energy at a charge of 0 and the levels beside it aren't settled, since they turn on whether one of its orbitals shifts with a band edge from r²SCAN to HSE06. Only its likeliest places were calculated, so a lower one may have been missed. Only the nearest neighbours are listed, so longer bonds may be left out. HSE06 often makes so wide a gap too narrow, by a few tenths of an eV or, in the widest, by over 2 eV, so levels may lie further from one edge or both than is given, and one just inside the true gap may be missed. The edges' error also passes into the formation energies of charged states, and of those with a shallow or localised carrier."]}, "run_times": {"this_property": ["Our DFT code, r²SCAN single point, 5 runs: from 5 s (10 atoms, 75 k-points) to 55 s (51 atoms, 1 k-point, spin-polarised, charged cell) on 4 vCPUs (Intel Xeon), summing to 2.4 min.", "Our DFT code, HSE06 single point (10 atoms, 75 k-points): 20 s on 16 vCPUs (AMD EPYC).", "Our DFT code, r²SCAN single point with band energies (10 atoms, 5×5×5 k-mesh, bands at 4 k-points): 8 s on 4 vCPUs (AMD EPYC).", "Our DFT code, r²SCAN DFPT Γ-point phonons, permittivity and Born charges with their ground state (10 atoms, 75 k-points, further k-points of its own for the field's response): 18 s on 16 vCPUs (AMD EPYC).", "pydefect, finite-size charge corrections, 9 runs: 2 to 3 s each on 4 vCPUs (AMD EPYC), summing to 24 s.", "Its runs, timed or not, include those on the perfect crystal, and any on an element, but not those behind its hull of competing phases."]}}